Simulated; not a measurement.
{"formula": "Rb3NiO3", "space_group": "Cmcm", "property": "magnetic ground state among collinear orders", "method": {"name": "r²SCAN+U (U = 2.4 eV on Ni)", "program": "dft", "known_error": "On oxides and halides with a U in our tests, it told rightly whether a magnet has a net moment or is an antiferromagnet in 158 of 184, missed measured ordered moments by 0.3 μB on average, and gave an order to 10 of 11 that really have none. Its competing phases and elements may have used any of our builds. Put on one zero, their energies agreed within 0.13 meV per atom in nine of ten, but about one magnetic run in fifty ended in another state."}, "notes": ["The moments are spins alone, and a site's is that within a sphere whose radius is about 0.4 of its atom's shortest bond.", "A label such as O1 counts that element's sites, in the structure's order.", "In our tests on oxides, the gap in r²SCAN with a U missed measured ones by 0.5 eV on average, and was about as often too wide as too narrow."], "caution": "Some of these results are doubtful; see the notes after them.", "values": {"magnetic_order": "antiferromagnetic", "kind_of_order_is_decided_in_this_method": true, "net_moment_μB_per_formula_unit": 0.0, "site_moments_μB": {"Ni": [1.72, -1.72], "O1": [0.27, -0.27], "O2": [0.38, -0.38]}, "list_of_orders": [{"order": "the ground state's order (spins opposed in half of the Ni–Ni pairs at 5.37 Å, half at 5.56 Å and half at 7.29 Å)", "energy_meV_per_magnetic_atom": -0.7}, {"order": "spins opposed in half of the Ni–Ni pairs at 5.37 Å, half at 5.56 Å and all at 7.29 Å", "energy_meV_per_magnetic_atom": -0.4}, {"order": "spins opposed in all of the Ni–Ni pairs at 5.37 Å, none at 5.56 Å and all at 7.29 Å", "energy_meV_per_magnetic_atom": -0.1}, {"order": "spins opposed in half of the Ni–Ni pairs at 5.37 Å, half at 5.56 Å and none at 7.29 Å", "energy_meV_per_magnetic_atom": 0.0}, {"order": "parallel spins", "energy_meV_per_magnetic_atom": 0}]}, "structure": {"cell": {"a": 9.236, "b": 11.271, "c": 5.789}, "sites": [["Rb", "4c", 0, 0.1063, 0.25], ["Rb", "8g", 0.2061, 0.3829, 0.25], ["Ni", "4c", 0, 0.7007, 0.25], ["O", "4c", 0, 0.8632, 0.25], ["O", "8g", 0.1731, 0.6392, 0.25]], "relaxed_in": "r²SCAN+U (U = 2.4 eV on Ni)", "starting_structure": "a calculated one from the Alexandria database"}, "ground_state": {"method": "r²SCAN+U", "program": "dft", "energy_above_hull_meV_per_atom": 30}, "notes_on_the_results": {"notes": ["By their coarse meshes of k-points, the list's energies can be several meV off.", "The lowest orders that were compared lie within 1 meV per magnetic atom of each other, so in this method the crystal would order only below about 10 K, if at all, unless other pairs of spins couple more strongly.", "The crystal lies 30 meV per atom above another structure of this formula, one built by analogy with a form of Rb₃MnO₃, in space group C2/m.", "Spins are opposed in half of the Ni–Ni pairs at 5.37 Å and in half at 5.56 Å. The spins form alternating (111) layers, 4.5 Å apart.", "This is the lowest state found from ten collinear starts. The list's distances and energies, per Ni, are from rougher runs with fewer k-points, on the structure relaxed from parallel spins. With the full k-points, and relaxed only where that promised a gain, this state lies 0.6 meV per Ni below parallel spins. Relaxing this order promised next to no gain, so its structure is the one to which the parallel start relaxed. The list leaves out further states, from +0.1 up.", "The electrons with a U may settle in several states, and this is the lowest that a search found in this cell."]}}